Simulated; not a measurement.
{"formula": "Ni2Zn11", "space_group": "I-43m", "property": "optical response and colour of a metal", "method": {"name": "r²SCAN", "program": "dft", "known_error": "In our tests on 21 metals, its reflectance near 633 nm missed the measured one by 4 percentage points in the median, but by 19 to 28 in copper, TiN and AuAl₂, and in an earlier test by 38 in VN."}, "notes": ["The spectrum is that of independent particles, without local fields or spin–orbit coupling. The free electrons' damping isn't calculated, but taken as 0.1 eV. The transitions between bands are smeared by 0.1 eV, and their lifetimes, which would smooth peaks and dips, are left out.", "A reflectance is a flat surface's at normal incidence, and the colour is that of its mirror reflection in daylight. They and ε are means over polarisations. The film is free-standing and has that mean ε, and the sunlight is AM1.5G. The sphere is far smaller than the wavelength, and a value for a range is a mean over photon energy. The dip is the lowest clear local minimum from 390 to 750 nm, and its place is only rough.", "The lowest plasmon is taken as the first energy at which ε₁ rises through zero with an ε₂ under 2, or under 5 if that zero is sharp. The strongest peak of energy loss can lie far higher. Over 8 eV ε₁ often grazes zero, so the plasmon can be many eV wide, and another zero could have counted. Its energy hasn't been tested against measurement."], "values": {"unscreened_plasma_energy_of_free_electrons_eV": 4.62, "lowest_plasmon_eV": 13.05, "interband_onset_eV": null, "reflectance_percent": {"450 nm": 63, "550 nm": 66, "633 nm": 68, "650 nm": 67}, "permittivity_at_633_nm": {"ε1": -8.4, "ε2": 43}, "dip_in_reflectance": {"wavelength_nm": 410, "reflectance_percent": 62}, "interband_ε2": {"0.5 eV": 38, "0.75 eV": 29, "1 eV": 35, "1.25 eV": 43, "1.5 eV": 59, "2 eV": 41, "3 eV": 21, "5 eV": 5.2}, "plasmonic_quality_−ε1/ε2_at_633_nm": 0.2, "colour_CIELAB": {"L*": 85, "a*": 1, "b*": 2, "C*": 3}, "sunlight_absorbed_by_an_opaque_piece_percent": 35, "daylight_through_a_10_nm_film_percent": 12, "absorption_of_a_small_sphere_in_water_um2_per_um3": {"400 to 700 nm": 9.3, "700 to 1350 nm": 2.6}, "mean_interband_ε2_from_800_to_2500_nm": 40}, "structure": {"cell": {"a": 8.815}, "sites": [["Ni", "8c", 0.1717, 0.1717, 0.1717], ["Zn", "8c", 0.3953, 0.3953, 0.3953], ["Zn", "12e", 0.355, 0, 0], ["Zn", "24g", 0.1932, 0.1932, 0.4554]], "relaxed_in": "r²SCAN", "starting_structure": "a measured one from the Crystallography Open Database"}, "ground_state": {"method": "r²SCAN", "program": "dft", "energy_above_hull_meV_per_atom": 0, "magnetic_order": "none"}, "notes_on_the_results": {"notes": ["The mean ε₁ first rises through zero at 0.73 eV, but with an ε₂ of 34 that is too damped to count as a plasmon. The lowest zero that is sharp, or has little loss, is the plasmon at 13.05 eV.", "Up to 8 eV, the mean ε₂ of the transitions between bands has a local peak of 60 at 1.5 eV. It is already over 1 at 0.3 eV, the lowest energy that is looked at, so no onset is given. A clear window, in which it stays under 1 just above the plasmon, is looked for only where the plasmon lies under 5 eV.", "The absorption of a small sphere of it in water has no strong, clear peak between 0.5 and 5 eV, but rises to 66 μm² per μm³ by 5 eV. The sphere's plasmon needs ε₁ near −3.5 and a small ε₂."]}, "run_times": {"this_property": ["r²SCAN single point with independent-particle optics (26 atoms, 6×6×6 k-mesh, 127 empty bands): 51 min on 4 vCPUs (AMD EPYC)."]}}